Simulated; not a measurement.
{"formula": "SrLa3Ir8", "space_group": "R3m", "property": "relaxed structure and formation energy", "method": {"name": "r²SCAN", "program": "dft", "known_error": "On alloys and other crystals with few anions or none in our tests, it missed measured formation enthalpies by 0.05 eV per atom and volumes by 1.5% on average. Its competing phases and elements may have used any of our builds. Put on one zero, their energies agreed within 0.13 meV per atom in nine of ten, but about one magnetic run in fifty ended in another state."}, "notes": ["A learned potential took the relaxation's first steps, and DFT finished it. No distortion of lower symmetry was looked for, except any that an order of spins or orbitals brings, so the crystal may be unstable against one.", "The values with spin–orbit coupling rest on a further run, with no atom moved. All the others leave it out.", "The hull is built from a list of measured and predicted phases of these elements, in the same method. Most of those were relaxed by a learned potential and then loosely by DFT, which in a few left the potential's cell as it was.", "In our tests the cohesive energies of 22 transition metals missed by 0.4 eV per atom on average, and a compound carries its elements' errors in proportion.", "The states at the Fermi level are averaged over about 0.1 eV.", "A label such as La1 counts that element's sites, in the structure's order.", "The formation energy is relative to fcc Sr (ferromagnetic in r²SCAN, unlike the real metal; the moments lower that metal by about 8 meV per Sr atom), double hcp La and fcc Ir.", "Our list of phases has no other structure of this formula, so none was compared."], "structure": {"cell": {"a": 5.445, "c": 26.697}, "sites": [["Sr", "3a", 0, 0, 0], ["La", "3a", 0, 0, 0.1239], ["La", "3a", 0, 0, 0.5009], ["La", "3a", 0, 0, 0.627], ["Ir", "3a", 0, 0, 0.313], ["Ir", "3a", 0, 0, 0.8129], ["Ir", "9b", 0.166, 0.834, 0.3967], ["Ir", "9b", 0.1672, 0.8328, 0.8958]], "relaxed_in": "r²SCAN", "before_relaxation": {"source": "a calculated one from the Alexandria database", "space_group": "R3m", "cell": {"a": 5.475, "c": 26.808}, "sites": [["Sr", "3a", 0, 0, 0], ["La", "3a", 0, 0, 0.124], ["La", "3a", 0, 0, 0.5008], ["La", "3a", 0, 0, 0.6268], ["Ir", "3a", 0, 0, 0.3129], ["Ir", "3a", 0, 0, 0.8128], ["Ir", "9b", 0.166, 0.834, 0.3968], ["Ir", "9b", 0.1673, 0.8327, 0.8957]]}}, "values": {"formation_energy_eV_per_atom": -0.673, "energy_above_hull_meV_per_atom": 7, "cohesive_energy_eV_per_atom": 6.55, "band_gap_eV": 0.0, "states_at_fermi_level_per_eV_per_atom": 0.82, "unenhanced_sommerfeld_coefficient_mJ_per_K2_per_mol_of_atoms": 1.94, "density_g_per_cm3": 14.84, "volume_Å3_per_atom": 19.04, "magnetic_order": "none", "formation_energy_with_spin_orbit_eV_per_atom": -0.671, "band_gap_with_spin_orbit_eV": 0.0, "states_at_fermi_level_with_spin_orbit_per_eV_per_atom": 0.68, "dimensions_of_bonding": 3, "is_polar": true, "nearest_neighbours_Å": {"Ir–Ir": 2.71, "La–Ir": 3.17, "Sr–Ir": 3.19}, "neighbours": {"Sr": "12 Ir (3 at 3.19, 3 at 3.20 and 6 at 3.21 Å) and 4 La (1 at 3.31 and 3 at 3.32 Å)", "La1": "12 Ir (6 at 3.17, 3 at 3.20 and 3 at 3.22 Å), 1 Sr at 3.31 Å and 3 La at 3.35 Å", "La2": "12 Ir (6 at 3.18 and 6 at 3.19 Å) and 4 La (3 at 3.35 and 1 at 3.37 Å)", "La3": "12 Ir (3 at 3.17, 3 at 3.19 and 6 at 3.22 Å), 3 Sr at 3.32 Å and 1 La at 3.37 Å", "Ir1": "6 Ir at 2.73 Å, 3 La at 3.19 Å and 3 Sr at 3.19 Å [icosahedron]", "Ir2": "6 Ir at 2.72 Å and 6 La (3 at 3.19 and 3 at 3.20 Å) [icosahedron]", "Ir3": "6 Ir (2 at 2.71, 1 at 2.72 and 3 at 2.73 Å), 4 La (3 at 3.17 and 1 at 3.19 Å) and 2 Sr at 3.21 Å [icosahedron]", "Ir4": "6 Ir (2 at 2.71, 1 at 2.72 and 3 at 2.73 Å), 5 La (2 at 3.18 and 3 at 3.22 Å) and 1 Sr at 3.20 Å [icosahedron]"}, "lowest_mixture_of_other_formulas": [{"formula": "LaIr2", "space_group": "Fd-3m", "share_of_atoms": 0.75, "formation_energy_eV_per_atom": -0.781, "structure_is_from": "the Materials Project"}, {"formula": "SrIr2", "space_group": "P4_132", "share_of_atoms": 0.25, "formation_energy_eV_per_atom": -0.379, "structure_is_from": "our own calculations"}], "energy_above_that_mixture_meV_per_atom": 7}, "notes_on_the_results": {"notes": ["The relaxed crystal is itself among the listed phases, one from Alexandria.", "No lower state came from starting with parallel or opposed spins."]}, "run_times": {"relaxation_and_ground_state": ["The learned potential PET-MAD, first guess at the structure, which DFT may not use (12 atoms): 13 s on 4 vCPUs (AMD EPYC).", "r²SCAN single point, 20 runs (12 atoms): from 19 s (196 k-points, light settings) to 45 s (500 k-points) on 4 vCPUs (AMD EPYC), summing to 12 min.", "r²SCAN single point, 3 runs (12 atoms, 196 k-points, spin-polarised, light settings): 25 to 39 s each on 16 vCPUs (AMD EPYC), summing to 89 s.", "r²SCAN relaxation (12 atoms, 196 k-points, 5 steps): 16 s on 16 vCPUs (AMD EPYC).", "r²SCAN single point with band energies (12 atoms, 196 k-points, bands at 98 k-points): 20 s on 16 vCPUs (AMD EPYC).", "r²SCAN single point with density of states (12 atoms, 108 k-points, 864-point k-mesh for the density of states): 13 s on 16 vCPUs (AMD EPYC).", "r²SCAN+SOC single point with density of states (12 atoms, 108 k-points, 864-point k-mesh for the density of states): 50 s on 16 vCPUs (AMD EPYC).", "Together these used 1.7 vCPU-hours."]}}